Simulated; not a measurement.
{"formula": "SrNi2Cu3", "space_group": "P6/mmm", "property": "optical response and colour of a metal", "method": {"name": "r²SCAN", "program": "dft", "known_error": "In our tests on 21 metals, its reflectance near 633 nm missed the measured one by 4 percentage points in the median, but by 19 to 28 in copper, TiN and AuAl₂, and in an earlier test by 38 in VN."}, "notes": ["The spectrum is that of independent particles, without local fields or spin–orbit coupling. The free electrons' damping isn't calculated, but taken as 0.1 eV. The transitions between bands are smeared by 0.1 eV, and their lifetimes, which would smooth peaks and dips, are left out.", "A reflectance is a flat surface's at normal incidence, and the colour is that of its mirror reflection in daylight. They and ε are means over polarisations. The film is free-standing and has that mean ε, and the sunlight is AM1.5G. The sphere is far smaller than the wavelength, and a value for a range is a mean over photon energy. The dip is the lowest clear local minimum from 390 to 750 nm, and its place is only rough.", "r²SCAN puts the filled d bands of Cu too high, so any transitions from them begin too low, in a true metal by some tenths of an eV.", "The lowest plasmon is taken as the first energy at which ε₁ rises through zero with an ε₂ under 2, or under 5 if that zero is sharp."], "values": {"unscreened_plasma_energy_of_free_electrons_eV": 4.33, "polarisation_of_plasmon_and_onset": "none, as they are those of the mean ε", "lowest_plasmon_eV": null, "interband_onset_eV": null, "reflectance_percent": {"450 nm": 55, "550 nm": 48, "633 nm": 55, "650 nm": 57}, "permittivity_at_633_nm": {"ε1": -4.5, "ε2": 14}, "dip_in_reflectance": {"wavelength_nm": 560, "reflectance_percent": 48}, "interband_ε2": {"0.5 eV": 37, "0.75 eV": 46, "1 eV": 41, "1.25 eV": 24, "1.5 eV": 18, "2 eV": 13, "3 eV": 12, "5 eV": 4.2}, "plasmonic_quality_−ε1/ε2_at_633_nm": 0.31, "colour_CIELAB": {"L*": 76, "a*": 4, "b*": -5, "C*": 7}, "sunlight_absorbed_by_an_opaque_piece_percent": 40, "daylight_through_a_10_nm_film_percent": 30, "width_of_hyperbolic_range_eV": 0.0, "absorption_of_a_small_sphere_in_water_um2_per_um3": {"400 to 700 nm": 17, "700 to 1350 nm": 6.0}, "mean_interband_ε2_from_800_to_2500_nm": 34}, "structure": {"cell": {"a": 5.105, "c": 3.945}, "sites": [["Sr", "1a", 0, 0, 0], ["Ni", "2c", "1/3", "2/3", 0], ["Cu", "3g", 0.5, 0, 0.5]], "relaxed_in": "r²SCAN", "starting_structure": "a calculated one from the Open Quantum Materials Database"}, "ground_state": {"method": "r²SCAN", "program": "dft", "energy_above_hull_meV_per_atom": 37, "magnetic_order": "none"}, "notes_on_the_results": {"notes": ["The free electrons' plasma energy is 4.33 eV (4.3 across c and 4.4 along c). The mean ε₁ first rises through zero at 2.22 eV, but with an ε₂ of 14 that is too damped to count as a plasmon. The mean ε has no plasmon up to 24 eV. By axis, the lowest plasmons are: none under 8 eV (a zero at 2.09 eV is too damped) across c and 6.91 eV (a zero at 0.49 eV is too damped) along c.", "Up to 8 eV, the mean ε₂ of the transitions between bands has local peaks of 46 at 0.8 eV and 16 at 2.5 eV. It is already over 1 at 0.3 eV, the lowest energy that is looked at, so no onset is given.", "At 633 nm, by axis, ε is −2.2 + 14i across c and −8.9 + 15i along c. Depending on the polarisation, it reflects 51% across c and 63% along c, a contrast of 12 points.", "The absorption of a small sphere of it in water has no strong, clear peak between 0.5 and 5 eV, but rises to 102 μm² per μm³ by 5 eV. The sphere's plasmon needs ε₁ near −3.5 and a small ε₂.", "From 6.92 eV to 8 eV, the highest that is looked at, ε₁ is negative for one polarisation and positive for another, and that is the widest of several such stretches. But to count as hyperbolic it has to be larger in size than ε₂ in both, and no such range is 0.05 eV wide. Within that stretch it comes nearest at 7.68 eV, where ε is −0.65 + 2.9i across c and 0.71 + 1.8i along c."]}, "run_times": {"this_property": ["r²SCAN single point with independent-particle optics (6 atoms, 891 k-points, 95 bands, k·p interpolation between the k-points): 91 s on 4 vCPUs (AMD EPYC)."]}}